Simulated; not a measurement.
{"formula": "Ca5Co3Si4O16", "space_group": "P-1", "property": "Bader charges", "method": {"name": "r²SCAN+U (U = 2.3 eV on Co), with Bader's analysis of the density", "program": "our DFT code", "known_error": "In our tests on over 100 crystals, our DFT code's and VASP's mean charges of an element differed by 0.01 e in the median, and by about 0.3 e at most, in perchlorates, where our DFT code's match a calculation with all the electrons."}, "notes": ["Sites are numbered by element in the order of the structure's list, and are given only where an element's atoms differ by 0.05 e or more.", "A Bader charge is not an oxidation state: in a salt it's usually smaller, and in an alloy it also counts how the atoms share the space.", "Our own script averages the atoms' charges, and gives any maximum of the density on a bond between two like atoms of a non-metal or metalloid to those atoms.", "The remaining notes are on the crystal's structure and ground state.", "In our tests on oxides, the gap in r²SCAN with a U missed measured ones by 0.5 eV on average, and was about as often too wide as too narrow.", "r²SCAN+U can choose the wrong magnetic order, or give one to a crystal that really has none."], "caution": "The crystal's structure or ground state is in some doubt; see the notes after the results.", "structure": {"cell": {"a": 4.889, "b": 6.479, "c": 11.151, "alpha": 88.94, "beta": 89.1, "gamma": 89.34}, "sites": [["Ca", "1a", 0, 0, 0], ["Ca", "2i", 0.0204, 0.743, 0.7189], ["Ca", "2i", 0.4822, 0.7529, 0.2269], ["Co", "1c", 0, 0.5, 0], ["Co", "1f", 0.5, 0, 0.5], ["Co", "1h", 0.5, 0.5, 0.5], ["Si", "2i", 0.087, 0.2484, 0.5808], ["Si", "2i", 0.4199, 0.2684, 0.09], ["O", "2i", 0.2185, 0.4482, 0.6464], ["O", "2i", 0.2173, 0.0451, 0.6493], ["O", "2i", 0.246, 0.7499, 0.4241], ["O", "2i", 0.2473, 0.2499, 0.449], ["O", "2i", 0.2484, 0.73, 0.9116], ["O", "2i", 0.2701, 0.4659, 0.1544], ["O", "2i", 0.2863, 0.2682, 0.9548], ["O", "2i", 0.2977, 0.0618, 0.1583]], "relaxed_in": "r²SCAN+U (U = 2.3 eV on Co)", "starting_structure": "a calculated one from the Materials Project"}, "values": {"mean_charges_e": {"Ca": 1.62, "Co": 1.4, "Si": 3.29, "O": -1.59}, "charges_of_unlike_sites_e": {"O1": -1.59, "O2": -1.6, "O3": -1.59, "O4": -1.56, "O5": -1.61, "O6": -1.6, "O7": -1.59, "O8": -1.62}, "mean_basin_volumes_Å3": {"Ca": 12.0, "Co": 10.0, "Si": 2.9, "O": 15.7}}, "ground_state": {"method": "r²SCAN+U", "program": "our DFT code", "energy_above_hull_meV_per_atom": 0, "magnetic_order": "ferromagnetic", "kind_of_order_is_decided_in_this_method": false}, "notes_on_the_results": {"notes": ["The remaining notes are on the crystal's structure and ground state.", "The magnetic order is undecided, since the lowest states are too close to rank with confidence.", "The gap depends on the order: in r²SCAN+U and on the same k-points, another state, with opposed spins and no net moment, has a gap that is 0.10 eV wider."]}, "run_times": {"this_property": ["Our DFT code, r²SCAN+U single point with Bader charges (28 atoms, 120 k-points, spin-polarised): 1.7 min on 16 vCPUs (AMD EPYC)."]}}